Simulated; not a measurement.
{"formula": "CdSnP2", "space_group": "I-42d", "property": "core-level binding energy in X-ray photoemission", "of": {"line": "Sn 3d5/2"}, "method": {"name": "HSE06 without the valence electrons' spin–orbit coupling, with a core electron taken out of one atom in a supercell of 64 atoms, and the valence electrons relaxed (ΔSCF)", "program": "dft", "known_error": "In our tests without moments, this calculation in HSE06 put 15 measured lines of elements past Ti too low by 0.4 to 2.8 eV, so only differences between one element's crystals should be set against measurements."}, "notes": ["The hole leaves the supercell charged. The DFT code adds 0.17 eV for its periodic images, with the electrons' permittivity of 10.4 to 10.5 that it gives in r²SCAN.", "Counted from the valence band's top, an energy tells as much of that top as of the atom's charge, and a spectrum that is counted from the Fermi level would lie higher.", "The energies are the calculation's own, with no measured line to set their scale. In the supercell, the DFT code's search for a lower state of the electrons was off. Satellites, vibrations and surfaces are left out."], "caution": "The crystal's structure or ground state is in some doubt; see the notes after the results.", "structure": {"cell": {"a": 5.911, "c": 11.551}, "sites": [["Cd", "4a", 0, 0, 0], ["Sn", "4b", 0, 0, 0.5], ["P", "8d", 0.2571, 0.25, 0.125]], "relaxed_in": "r²SCAN+rVV10", "starting_structure": "a calculated one from the Materials Project"}, "values": {"binding_energy_from_the_valence_band_top_eV": 482.68, "counted_from": "the valence band's top"}, "ground_state": {"method": "r²SCAN+rVV10", "program": "dft", "energy_above_hull_meV_per_atom": 0, "magnetic_order": "none"}, "notes_on_the_results": {"notes": ["The same calculation in plain r²SCAN gives 485.36 eV. Part of that difference is the core's own, and alike in all of the element's crystals.", "The remaining notes are on the crystal's structure and ground state.", "At its size, the gap in r²SCAN+rVV10 is typically 20 to 40% too narrow, by our tests, and can be under half the real one."]}, "run_times": {"this_property": ["HSE06 single point (8 atoms, 72 k-points): 23 s on 16 vCPUs (AMD EPYC).", "r²SCAN DFPT permittivity and Born charges with their ground state (8 atoms, 147 k-points, 256-point k-mesh for the field's response in a reduced basis): 88 s on 16 vCPUs (AMD EPYC).", "pydefect, image-charge correction: 3 s on 4 vCPUs (AMD EPYC).", "HSE06 ΔSCF core-level binding energy from a ground state and a spin-polarised core-hole run (64 atoms, 9 k-points): 35 min on 32 vCPUs (Intel Xeon).", "r²SCAN+rVV10 single point (8 atoms, 72 k-points): 23 s on 4 vCPUs (AMD EPYC).", "r²SCAN single point (8 atoms, 72 k-points): 4 s on 4 vCPUs (AMD EPYC).", "r²SCAN ΔSCF core-level binding energy from a ground state and a spin-polarised core-hole run (64 atoms, 9 k-points): 83 s on 16 vCPUs (AMD EPYC).", "Together these used 20 vCPU-hours."]}}